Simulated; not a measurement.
{"formula": "CaZnGa6", "space_group": "P4/mmm", "property": "relaxed structure and formation energy", "method": {"name": "r²SCAN", "program": "dft", "known_error": "On alloys and other crystals with few anions or none in our tests, it missed measured formation enthalpies by 0.05 eV per atom and volumes by 1.5% on average. Its competing phases and elements may have used one too. Put on one zero, their energies agreed within 0.13 meV per atom in nine of ten, but about one magnetic run in fifty ended in another state."}, "notes": ["A learned potential took the relaxation's first steps, and DFT finished it. No distortion of lower symmetry was looked for, except any that an order of spins or orbitals brings, so the crystal may be unstable against one.", "The hull is built from a list of measured and predicted phases of these elements, in the same method. Most of those were relaxed by a learned potential and then loosely by DFT, which in a few left the potential's cell as it was.", "The states at the Fermi level are averaged over about 0.1 eV.", "A label such as Ga1 counts that element's sites, in the structure's order.", "The formation energy is relative to fcc Ca, hcp Zn and α-Ga.", "Our list of phases has no other structure of this formula, so none was compared."], "values": {"formation_energy_eV_per_atom": -0.255, "energy_above_hull_meV_per_atom": 19, "cohesive_energy_eV_per_atom": 2.83, "band_gap_eV": 0.0, "states_at_fermi_level_per_eV_per_atom": 0.22, "unenhanced_sommerfeld_coefficient_mJ_per_K2_per_mol_of_atoms": 0.52, "density_g_per_cm3": 5.68, "volume_Å3_per_atom": 19.15, "magnetic_order": "none", "dimensions_of_bonding": 3, "is_polar": false, "nearest_neighbours_Å": {"Ga–Ga": 2.43, "Zn–Ga": 2.6, "Ca–Ga": 3.35}, "neighbours": {"Ca": "16 Ga (8 at 3.35 and 8 at 3.39 Å)", "Zn": "8 Ga at 2.60 Å [cube]", "Ga1": "5 Ga (1 at 2.43 and 4 at 2.58 Å) and 4 Ca at 3.39 Å", "Ga2": "7 Ga (2 at 2.58, 1 at 2.65 and 4 at 3.17 Å), 2 Zn at 2.60 Å and 2 Ca at 3.35 Å"}, "shortest_distances_of_other_pairs_Å": {"Ca–Zn": 3.82}, "lowest_mixture_of_other_formulas": [{"formula": "CaZnGa3", "space_group": "I-4m2", "share_of_atoms": 0.625, "formation_energy_eV_per_atom": -0.438, "structure_is_from": "Alexandria"}, {"formula": "Ga", "share_of_atoms": 0.375}], "energy_above_that_mixture_meV_per_atom": 19}, "structure": {"cell": {"a": 4.481, "c": 7.633}, "sites": [["Ca", "1a", 0, 0, 0], ["Zn", "1b", 0, 0, 0.5], ["Ga", "2h", 0.5, 0.5, 0.1591], ["Ga", "4i", 0, 0.5, 0.3262]], "relaxed_in": "r²SCAN", "before_relaxation": {"source": "a calculated one from the Alexandria database", "space_group": "P4/mmm", "cell": {"a": 4.57, "c": 7.696}, "sites": [["Ca", "1a", 0, 0, 0], ["Zn", "1b", 0, 0, 0.5], ["Ga", "2h", 0.5, 0.5, 0.16], ["Ga", "4i", 0, 0.5, 0.325]]}}, "notes_on_the_results": {"notes": ["The relaxed crystal is itself among the listed phases, one from Alexandria.", "No moments survive from a start with parallel spins.", "Its electrons could fill whole bands, but these overlap the next by at least 1.20 eV."]}, "run_times": {"relaxation_and_ground_state": ["The learned potential PET-MAD, first guess at the structure, which DFT may not use (8 atoms): 9 s on 4 vCPUs (Intel Xeon).", "r²SCAN single point, 4 runs (8 atoms): from 7 s (192 k-points, light settings) to 14 s (576 k-points) on 4 vCPUs (AMD EPYC), summing to 39 s.", "r²SCAN relaxation (8 atoms, 294 k-points, 4 steps): 16 s on 4 vCPUs (AMD EPYC).", "r²SCAN single point with band energies (8 atoms, 294 k-points, bands at 160 k-points): 19 s on 4 vCPUs (AMD EPYC).", "Together these used 5.5 vCPU-minutes."]}}